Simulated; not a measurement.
{"film": "amorphous MgAl₂O₄", "gas": "H₂O", "method": "Plane-wave PAW DFT in VASP 6.6.1, at Γ, in fixed periodic cells with one neutral molecule or atom of the gas. The learned potential PET-MAD-S 1.6, with D3, proposed the sites and paths, and chose the optimiser's steps. Any structure here was then relaxed on r²SCAN+rVV10's own forces, with a cutoff of 400 eV and VASP's standard PAW datasets for most non-metals. Those settings also gave the vibrations, and leave multiple bonds such as N₂'s about 1% too long. Energies are single points at those structures, with more accurate datasets and a cutoff of 600 eV, in r²SCAN+rVV10, rev-vdW-DF2, PBE0-D3(BJ) and r²SCAN. The last lacks long-range dispersion, and any of them may prefer another site or path than the first's. Spin is assumed to be absent. Energies have no zero-point or thermal term, unless they say so.", "cells": "The film is modelled by 6 periodic cells, with no surface, which were chosen from 8 for a low energy and a wide gap. First the learned potential PET-MAD-S 1.6 quenched them from the melt at a median of about 60 K/ps, with springs to keep hot anions from pairing. r²SCAN, in an earlier build of our DFT code, then aged each by keeping whichever of over 100 local disturbances lowered it, and r²SCAN+rVV10 relaxed it to zero stress. This case tried 5 of them, with their atoms relaxed again in VASP.", "check_against_measurements": "This case has no verdict of its own. r²SCAN+rVV10's medians, with zero-point energy, were compared with measurements by marks that were set beforehand. Plain, melt-quenched amorphous SiO₂ passes, against silica glass. For He, Ne, H₂, O₂, Ar and N₂ the barriers to diffusion are off by 0.11 eV (14%) on average, and the permeabilities, at 200 to 1,000 °C, by a factor of 5. With Kr too, the permeabilities' activation energies are off by 0.16 eV (19%). Ar's barriers are too high, and O₂'s and N₂'s too low. SiO₂ of ordinary density that was built by bond switching is too open: its permeabilities are about 30 times too high, and their activation energies just miss their mark of 25%. A looser set of four barriers to diffusion, whose real films may differ from these cells, is off by 44%, and misses its mark of 35%. He's in amorphous ZrSiO₄ is within 1%, and water's is too low by under 10% in SiO₂ and by about a quarter in porous SiCOH, but H₂'s in hydrogenated carbon is six times too high. Against membranes that probably have pores or defects, with no mark, the activation energies of He and H₂ in SiC:H are six to eight times too high, and in the most methylated SiCOH, He's is about 20% too high and CO₂'s a third of the measured one. So a deposited film may pass a gas far more easily than these cells do.", "known_errors": "These are of the barrier to permeation in r²SCAN+rVV10, with percentages of the values' mean size. A case's cells scatter by 0.42 eV (37%) on average, as a standard deviation, so a median of five is itself rough. In cells of 22 films, nearly all of light elements, eight k-points or single points in a second code (our DFT code) each moved it by under 0.01 eV (under 1%) on average. Relaxing at the final settings moved it by 0.02 eV (1%), mostly through one cell that fell by a fifth. In the learned potential, eight copies of the cell with one molecule lowered it by 0.04 eV (3%) on average, and by up to 0.12 eV, in the 20 that converged. A harder search from another seed gave the same value, to 0.03 eV, in 24 of 28 cells, a lower one in two, a higher one in one, and no path in one. ", "film_alone": {"atoms_in_a_cell": {"Al": 30, "Mg": 15, "O": 60}, "density_g_per_cm3": 3.1, "median_gap_at_Γ_eV": {"r²SCAN+rVV10": 3.99, "rev-vdW-DF2": 3.42, "PBE0-D3(BJ)": 5.84, "r²SCAN": 4.06}}, "definitions": "A cell's path is the lowest that was found on which the gas can go on without end, in any one direction, through the periodic film. A window is a narrow place between two voids, and a top is a maximum of the energy along a path. The barrier to permeation is the highest top's energy minus the free gas's, and is negative where the whole path lies below that. The barrier to diffusion is that top's energy minus the cell's lowest site's, for a gas that has come to equilibrium among the sites. The gas has to stay whole, with no new covalent bond, though it may bind to a metal's ion, and H₂O, NH₃, HF and H₂ to any cation. Nothing here includes pinholes, cracks, grain boundaries, pores wider than a cell or transport after a reaction, any of which can carry far more in a real film. The potential searched the windows, dropping any hop in which the gas reacts, and it alone shows that a path joins up. DFT converged those of its tops that could be the highest, and their rivals, and then relaxed to both sides of the highest. A ring is a loop of the film's bonds at that top. The gas is followed in straight lines from the top to the minima on both sides, and may cross the smallest ring well before or after the top, which counts only if that ring is still whole. A larger ring is also named if one was found around the gas at the top. A top's lowest vibration is taken for the one along the path, and is left out. The gas's vibrations are harmonic, with the film held. One whose force constant is negative or under 0.05 eV/Å² is listed as soft, and is raised to that wherever it's used. The film's strain energy is that of its atoms as they stand, with the gas taken away, minus the relaxed film's. Two of the film's atoms count as bonded up to 0.33 Å beyond their covalent radii's sum, but not a metal to a metal, Si or Ge, nor two cations that only share an edge. A bond is listed as broken or made only if their distance also changes by more than 0.5 Å.", "cells_with_a_value": 2, "doubts": ["Some of these results are doubtful; see the notes after them."], "median_barrier_to_permeation_eV": {"r²SCAN+rVV10": 2.19, "rev-vdW-DF2": 2.56, "PBE0-D3(BJ)": 2.1, "r²SCAN": 2.4}, "methods_with_dispersion_agree_on_that": {"on_the_sign": true, "spread_eV": 0.46, "as_a_percent_of_r²SCAN+rVV10's": 21}, "median_barrier_to_diffusion_eV": {"r²SCAN+rVV10": 2.59, "rev-vdW-DF2": 2.74, "PBE0-D3(BJ)": 2.46, "r²SCAN": 2.55}, "r²SCAN+rVV10's_medians_with_the_gas's_zero-point_energy_eV": {"permeation": 2.3, "diffusion": 2.57}, "rough_permeability": {"about": "By transition-state theory at each cell's highest top alone: (kT/h) × (q_top/q_gas) × exp(−E/kT) × L²/(3V) ÷ RT. E is the barrier to permeation with no zero-point energy, L the path's repeat and V the cell's volume. q_top is the partition function of the gas's vibrations there, less the lowest, and q_gas the free ideal gas's in a unit volume, both from the bottoms of their wells. Every method takes r²SCAN+rVV10's vibrations. For a dilute gas, the flux through a film is this times the difference in pressure, divided by the thickness. It leaves out other paths and tops, tunnelling, the film's own motion and any change in the film on heating. It's therefore uncertain by a power of ten at best, and by many where the barrier is high, the film is cold or the cells differ.", "median_log10_of_mol_per_m_s_Pa": {"25 °C": {"r²SCAN+rVV10": -54.4, "rev-vdW-DF2": -60.7, "PBE0-D3(BJ)": -53.0, "r²SCAN": -57.9}, "200 °C": {"r²SCAN+rVV10": -40.4, "rev-vdW-DF2": -44.4, "PBE0-D3(BJ)": -39.5, "r²SCAN": -42.6}, "400 °C": {"r²SCAN+rVV10": -33.3, "rev-vdW-DF2": -36.1, "PBE0-D3(BJ)": -32.7, "r²SCAN": -34.9}}, "r²SCAN+rVV10's_in_each_cell": {"25 °C": [-58.4, -50.3], "200 °C": [-42.9, -37.9], "400 °C": [-35.0, -31.6]}}, "by_cell": {"cell 3": {"search": "The potential tried 73 windows and relaxed 72 hops among 48 sites, in 44,251 force calls. The path repeats after 10.9 Å. DFT was run at 5 of its 13 tops, and at 0 of rival paths.", "highest_top": {"energy_above_the_free_gas_eV": {"r²SCAN+rVV10": 2.42, "rev-vdW-DF2": 2.81, "PBE0-D3(BJ)": 2.29, "r²SCAN": 2.62}, "r²SCAN+rVV10": {"it_is": "a converged saddle", "zero-point_energy_above_the_free_gas's_eV": 0.13, "gas's_wavenumbers_per_cm": [340, 540, 650, 970, 1120, 1670, 2880, 3230], "gas's_bonds_Å": [0.993, 1.011], "nearest_contacts_Å": "H···O 1.47, H···O 1.56, O···Mg 1.90, H···Al 2.08, H···Al 2.18, H···O 2.38", "gas's_Bader_charge": -0.1, "from_its_centre_to_the_untouched_film's_nearest_atom_Å": 1.09, "film's_largest_move_Å": "Mg 1.04", "film's_strain_energy_eV": 2.73, "film's_bonds_changed": {"broken": {"Mg–O": 2}, "made": {"Al–O": 1}}, "gas's_atoms_from_its_centre_Å": "O 0.02 -0.07 0.00; H 0.56 0.76 -0.01; H -0.86 0.42 0.04", "film's_atoms_within_4_Å_of_that_centre": "Mg 0.29 -0.43 1.84; O -1.82 1.53 -0.09; O 1.33 2.11 0.11; O 1.26 0.11 -2.19; O -1.06 -1.81 1.53; Al 2.23 1.19 -1.18; O -1.47 0.04 -2.38; O 2.12 -0.84 1.66; Mg 0.07 -1.84 -2.14; Al -2.67 0.43 -1.17; Al -0.09 1.06 -2.98; Mg -0.57 3.12 -0.30; O -0.83 0.36 3.18; O -3.29 -0.91 -0.21; O -0.26 2.67 -2.26; Al -2.52 -2.39 0.57; O -1.75 -2.93 -1.03; O 3.53 0.40 -0.37; Al -2.75 2.15 1.24; Al 3.44 0.31 1.45; Al 2.21 -2.55 1.81; Al -1.71 -1.32 3.19; O 1.01 -3.55 -1.53"}}, "barrier_to_diffusion_eV": {"r²SCAN+rVV10": 2.71, "rev-vdW-DF2": 2.88, "PBE0-D3(BJ)": 2.57, "r²SCAN": 2.67}}, "cell 4": {"search": "The potential tried 71 windows and relaxed 51 hops among 41 sites, in 36,854 force calls. The path repeats after 10.5 Å. DFT was run at 1 of its 18 tops, and at 1 of rival paths.", "highest_top": {"energy_above_the_free_gas_eV": {"r²SCAN+rVV10": 1.96, "rev-vdW-DF2": 2.31, "PBE0-D3(BJ)": 1.92, "r²SCAN": 2.18}, "r²SCAN+rVV10": {"it_is": "a converged saddle", "zero-point_energy_above_the_free_gas's_eV": 0.1, "gas's_wavenumbers_per_cm": [420, 620, 840, 990, 1360, 1480, 1910, 3310], "gas's_bonds_Å": [0.993, 1.094], "nearest_contacts_Å": "H···O 1.27, H···O 1.84, O···Al 1.89, H···O 2.17, H···Al 2.18, H···Al 2.23", "gas's_Bader_charge": -0.18, "from_its_centre_to_the_untouched_film's_nearest_atom_Å": 1.65, "film's_largest_move_Å": "O 1.19", "film's_strain_energy_eV": 2.04, "part_of_that_which_stays_once_the_film_is_relaxed_without_the_gas_eV": 0.23, "film's_bonds_changed": {"broken": {"Mg–O": 4}, "made": {"Mg–O": 5}}, "gas's_atoms_from_its_centre_Å": "O 0.05 -0.06 0.00; H -0.94 0.14 0.42; H 0.13 0.85 -0.39", "film's_atoms_within_4_Å_of_that_centre": "Al 0.14 -0.96 -1.66; O -1.83 0.81 1.02; O 1.96 -0.79 -1.02; O -1.09 0.38 -2.12; Al 2.40 0.22 0.38; Al -0.26 1.76 1.71; O 1.51 0.99 1.81; O 0.23 2.61 0.11; O -0.89 -2.36 -1.12; Mg -2.72 0.81 -0.80; Al -1.84 -0.38 2.40; O -1.20 -2.02 2.18; O -0.55 0.61 3.12; Mg -0.38 -3.17 0.71; O 2.88 1.70 -0.40; Al 1.09 -0.11 3.39; Al 1.81 3.04 -0.44; O 1.00 -1.15 -3.27; O 2.03 -1.57 2.92; Al -1.39 1.58 -3.40"}}, "barrier_to_diffusion_eV": {"r²SCAN+rVV10": 2.48, "rev-vdW-DF2": 2.6, "PBE0-D3(BJ)": 2.36, "r²SCAN": 2.44}}}, "notes_on_the_results": {"doubts": ["The gas broke up or bonded to the film in 410 of the learned potential's 936 relaxations to a site, and in r²SCAN+rVV10's runs at 7 of 27 sites and tops. Those runs are left out. Many starts force it into tight places, so that share isn't a likelihood. Such a reaction could hold it more tightly, or carry it through in another form. A path also has to go round any hop in which it reacts, which can make the barrier far higher.", "There is no value in cell 1. r²SCAN+rVV10 was run at 3 of the proposed tops, which left no path whose highest top it had converged. The gas reacted at 3.", "There is no value in cells 2 and 5. r²SCAN+rVV10 was run at 2 of the proposed tops, which left no path whose highest top it had converged. The gas reacted at 2.", "A cell with no path may be one of the higher ones, which would leave the medians too low.", "In r²SCAN+rVV10 the gas reacts with the film on its way down from cell 3's highest top. That top is still counted, but the gas wouldn't stay whole on that path.", "In r²SCAN+rVV10 the gas reacts with the film on its way down from cell 4's highest top. That top is still counted, but the gas wouldn't stay whole on that path."]}, "run_times": ["r²SCAN+rVV10 relaxation and vibrations of the free gas, in VASP (3 atoms): 507 s on 16 vCPUs (Intel Xeon).", "single points in r²SCAN+rVV10, then rev-vdW-DF2, then r²SCAN, then PBE0-D3(BJ), in VASP, 13 runs (3 to 108 atoms): 158 to 1,311 s each on 16 vCPUs (AMD EPYC, Intel Xeon).", "r²SCAN+rVV10 relaxation of the film alone, in VASP, 12 runs (105 atoms): 123 to 580 s each on 16 vCPUs (AMD EPYC, Intel Xeon).", "the search for sites and paths with the learned potential PET-MAD-S 1.6, 5 runs (108 atoms): 2,881 to 8,868 s each on 16 vCPUs (AMD EPYC, Intel Xeon).", "r²SCAN+rVV10 relaxation of the gas at a site, in VASP, 13 runs (108 atoms): 109 to 236 s each on 16 vCPUs (AMD EPYC, Intel Xeon).", "r²SCAN+rVV10 search for the saddle at a top, in VASP, 14 runs (108 atoms): 318 to 1,672 s each on 16 vCPUs (AMD EPYC, Intel Xeon).", "single points in r²SCAN+rVV10, in VASP, 7 runs (105 atoms): 155 to 265 s each on 16 vCPUs (AMD EPYC, Intel Xeon).", "r²SCAN+rVV10 vibrations of the gas in the held film, in VASP, 7 runs (108 atoms): 674 to 1,230 s each on 16 vCPUs (AMD EPYC, Intel Xeon).", "r²SCAN+rVV10 relaxations from both sides of the highest top, in VASP, 2 runs (108 atoms): 617 to 1,170 s each on 16 vCPUs (AMD EPYC)."]}